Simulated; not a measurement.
{"formula": "MnRh2Pt", "space_group": "P4/mmm", "property": "magnetic moments under pressure", "method": {"name": "r²SCAN, from cells of slightly less and more volume with the shape and atoms relaxed, at 0 K", "program": "dft", "known_error": "In our tests of r²SCAN on three strongly magnetic metals, the net moment's fall with pressure was within 12% of the measured one in two of them, but three times too small in YFe₂, and in 29 crystals whose d ln m/d ln V was 1 or more, another meta-GGA found no magnetic order in half, and typically differed by a factor of two in the rest."}, "notes": ["The values leave out spin–orbit coupling.", "The remaining notes are on the crystal's structure and ground state.", "r²SCAN can give a metal moments that are too large, or that the real one lacks, and can choose the wrong order."], "structure": {"cell": {"a": 3.845, "c": 3.825}, "sites": [["Mn", "1a", 0, 0, 0], ["Rh", "2e", 0, 0.5, 0.5], ["Pt", "1c", 0.5, 0.5, 0]], "relaxed_in": "r²SCAN", "starting_structure": "a calculated one from the Open Quantum Materials Database"}, "values": {"log_moment_slope_with_log_volume": 0.66, "hydrostatic_bulk_modulus_GPa": 221}, "ground_state": {"method": "r²SCAN", "program": "dft", "energy_above_hull_meV_per_atom": 34, "magnetic_order": "antiferromagnetic"}, "notes_on_the_results": {"notes": ["With 2% less and more volume (steps of 0.02 in ln V), and the shape and atoms relaxed, in the same magnetic order, the pressure changes by +4.64 and −4.19 GPa, which is a bulk modulus of 221 GPa. Each 1% of volume changes a by 0.34% and c by 0.33%.", "The integral of the spin density's size, which is 1.13 μB per atom, changes by −1.33% when squeezed and by +1.29% when stretched, so d ln m/d ln V is 0.66."]}, "run_times": {"this_property": ["r²SCAN relaxation in a fixed cell, 6 runs (8 atoms, 800 k-points, spin-polarised, 1 step): 10 to 22 s each on 16 vCPUs, summing to 94 s."]}}